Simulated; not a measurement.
{"formula": "KPu(SO4)2", "space_group": "P-1", "property": "relaxed structure and formation energy", "method": {"name": "r²SCAN+U (U = 1 eV on Pu)", "program": "dft", "known_error": "On 18 oxides and halides of Np and Pu in our tests, each left out of the fit of its elements' energies, it missed measured formation enthalpies by 0.04 eV per atom on average, but, partly against estimated enthalpies, it put some halides 0.05 to 0.27 too low."}, "notes": ["The values with spin–orbit coupling rest on a further run, with no atom moved and the spins started along c. All the others leave it out.", "The hull is built from a list of measured and predicted phases of these elements, in the same method. Most of those were relaxed by a learned potential and then loosely by DFT, which in a few left the potential's cell as it was.", "The energies of the metals with a U, and of O₂, F₂ and Cl₂, each have a shift that is fitted to measured formation enthalpies.", "The density takes Pu's mass number as 244.", "A label such as S1 counts that element's sites, in the structure's order.", "The formation energy is relative to bcc K, Pu's fitted energy, orthorhombic S₈ and O₂'s fitted energy.", "Our list of phases has no other structure of this formula, so none was compared.", "The moments on plutonium are the spins alone, without the orbital moment, which opposes the spin and is usually as large or larger. The real moments on plutonium, and their order, may be quite different, or they may vanish. With five 5f electrons plutonium's real moment is about 1 μB at most, and with six it is zero, so a larger spin here doesn't mean a larger real moment.", "Plutonium has no stable isotope, so this crystal is radioactive.", "The formation energy isn't corrected for spin–orbit coupling.", "In our tests on NpO₂ and PuO₂, the gap in r²SCAN+U was 0.9 to 1.4 eV too narrow (against the measured gaps in McCleskey et al., J. Appl. Phys. 113, 013515, 2013).", "r²SCAN+U can choose the wrong magnetic order, or give one to a crystal that really has none."], "caution": "Some of these results are doubtful; see the notes after them.", "structure": {"cell": {"a": 5.408, "b": 6.964, "c": 8.429, "alpha": 86.37, "beta": 87.78, "gamma": 88.08}, "sites": [["K", "2i", 0.2446, 0.1519, 0.3168], ["Pu", "2i", 0.1866, 0.3151, 0.8006], ["S", "2i", 0.2605, 0.6708, 0.4279], ["S", "2i", 0.2796, 0.8029, 0.9517], ["O", "2i", 0.0349, 0.801, 0.4183], ["O", "2i", 0.1174, 0.6428, 0.916], ["O", "2i", 0.1691, 0.884, 0.0969], ["O", "2i", 0.2416, 0.5365, 0.2999], ["O", "2i", 0.2656, 0.5744, 0.5874], ["O", "2i", 0.2884, 0.9496, 0.8181], ["O", "2i", 0.4662, 0.2748, 0.0208], ["O", "2i", 0.484, 0.7874, 0.3973]], "relaxed_in": "r²SCAN+U (U = 1 eV on Pu)", "before_relaxation": {"source": "a guess, made by putting other elements into another crystal's structure, and relaxing or resizing it with learned potentials", "space_group": "P-1", "cell": {"a": 5.458, "b": 7.046, "c": 8.531, "alpha": 85.64, "beta": 88.84, "gamma": 88.22}, "sites": [["K", "2i", 0.2428, 0.1463, 0.308], ["Pu", "2i", 0.1942, 0.3214, 0.7917], ["S", "2i", 0.2539, 0.668, 0.4277], ["S", "2i", 0.2786, 0.7952, 0.9542], ["O", "2i", 0.035, 0.7995, 0.4234], ["O", "2i", 0.1447, 0.6311, 0.9045], ["O", "2i", 0.1468, 0.8611, 0.0938], ["O", "2i", 0.2119, 0.5313, 0.3085], ["O", "2i", 0.281, 0.5754, 0.5856], ["O", "2i", 0.2886, 0.947, 0.8275], ["O", "2i", 0.4679, 0.2684, 0.0042], ["O", "2i", 0.475, 0.779, 0.3851]]}}, "values": {"formation_energy_eV_per_atom": -2.286, "energy_above_hull_meV_per_atom": 0, "band_gap_eV": 1.74, "gap_is_direct": true, "least_direct_gap_eV": 1.74, "density_g_per_cm3": 4.99, "volume_Å3_per_atom": 13.19, "magnetic_order": "ferromagnetic", "kind_of_order_is_decided_in_this_method": false, "net_moment_μB_per_formula_unit": 5.0, "band_gap_with_spin_orbit_eV": 1.65, "dimensions_of_bonding": 3, "is_polar": false, "nearest_neighbours_Å": {"S–O": 1.47, "Pu–O": 2.43, "K–O": 2.67}, "neighbours": {"K": "10 O at 2.67 to 3.25 Å [2 more O at 3.40 to 3.46 Å]", "Pu": "9 O at 2.43 to 2.87 Å [1 more O at 3.35 Å]", "S1 and S2": "4 O at 1.47 to 1.50 Å", "O1 and O8": "1 S at 1.48 to 1.50 Å, 1 Pu at 2.43 to 2.51 Å and 2 K at 2.68 to 2.93 Å", "O2": "1 S at 1.49 Å, 2 Pu at 2.55 and 2.87 Å and 1 K at 3.08 Å", "O3, O4 and O7": "1 S at 1.48 Å, 1 Pu at 2.44 to 2.65 Å and 1 K at 2.67 to 2.82 Å", "O5": "1 S at 1.47 Å and 1 Pu at 2.50 Å", "O6": "1 S at 1.47 Å, 1 Pu at 2.58 Å and 2 K at 2.82 and 3.25 Å"}, "shortest_distances_of_other_pairs_Å": {"Pu–S": 3.14, "K–S": 3.37}, "lowest_mixture_of_other_formulas": [{"formula": "Pu2(SO4)3", "space_group": "C2/c", "share_of_atoms": 0.708, "formation_energy_eV_per_atom": -2.27, "structure_is_by_analogy": true}, {"formula": "K2SO4", "space_group": "Pnma", "share_of_atoms": 0.292, "formation_energy_eV_per_atom": -2.132, "structure_is_from": "the Materials Project"}], "energy_above_that_mixture_meV_per_atom": -56}, "notes_on_the_results": {"notes": ["DFT reaches this structure both by itself and after a learned potential has taken the relaxation's first steps. No distortion of lower symmetry was looked for, except any that an order of spins or orbitals brings, so the crystal may be unstable against one.", "The lowest orders that were compared lie within 1 meV per magnetic atom of each other, so in this method the crystal would order only below about 10 K, if at all, unless other pairs of spins couple more strongly.", "Through its 9 O, Pu shares edges with 1 Pu and 2 S, and corners with 5 S. Through its 4 O, S1 shares an edge with 1 Pu, and corners with 2 Pu. Through its 4 O, S2 shares an edge with 1 Pu, and corners with 3 Pu. That count leaves out K.", "The magnetic order is undecided, since the lowest states are too close to rank with confidence.", "Occupations of the f shells' natural orbitals, out of 1 for each spin, with U = 1 eV on Pu: Pu, majority 0.99 × 5, 0.05, 0.04 and minority 0.03 × 2, 0.02 × 2, 0.01 × 3. These 5f orbitals are found without spin–orbit coupling, which would mix them, so the real states are combinations of them.", "The electrons with a U may settle in several states, and this is the lowest that a search found in this cell.", "The band gap is direct, at a point near k = (0.5, 0.33, 0.33). Both edges of the gap belong to the majority spin. The valence bands are as high at the zone-boundary point k = (0.5, 0.5, 0), to within 0.01 eV. The conduction bands are as low at the zone-boundary point k = (0.5, 0.5, 0.5), to within 0.01 eV. Here k is in the reciprocal axes of the conventional cell."]}, "run_times": {"relaxation_and_ground_state": ["The learned potential PET-OMat, first guess at the structure, which DFT may not use (24 atoms): 14 s on 4 vCPUs (AMD EPYC).", "r²SCAN+U single point, 25 runs (spin-polarised): from 29 s (24 atoms, 36 k-points) to 9.8 min (48 atoms, 60 k-points) on 16 vCPUs, summing to 59 min.", "r²SCAN+U single point, 2 runs (24 atoms, 18 k-points, spin-polarised, light settings): 41 s to 3.6 min each on 4 vCPUs (Intel Xeon).", "r²SCAN+U search for the lowest filling of the orbitals, 3 runs (24 atoms, spin-polarised, light settings): from 83 s (12 k-points) to 3.9 min (8 k-points) on 4 vCPUs, summing to 8.5 min.", "r²SCAN+U relaxation, 3 runs (24 atoms, spin-polarised): from 2.3 min (32 k-points, 2 steps) to 14 min (36 k-points, 30 steps) on 16 vCPUs (Intel Xeon), summing to 19 min.", "r²SCAN+U single point with band energies, 3 runs (24 atoms, spin-polarised): from 38 s (24 k-points, bands at 23 k-points) to 3.2 min (120 k-points, bands at 116 k-points) on 16 vCPUs (Intel Xeon), summing to 5.8 min.", "r²SCAN+U+SOC single point with band energies (24 atoms, 24 k-points, bands at 23 k-points): 2.9 min on 16 vCPUs (AMD EPYC).", "Together these used 24 vCPU-hours."]}}